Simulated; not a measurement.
{"material": "amorphous SiO₂/largely crystalline HfO₂ with an oxide layer of 75% Dy and 25% Sc", "family": "dipole layers between amorphous silica and largely crystalline hafnia", "design": {"dopant": "Sc", "codopant": "Dy", "share": 75}, "added_cations_1e14_per_cm2": {"Dy": 5.44, "Sc": 1.81}, "method": "Learned potentials made this structure. NEP89 quenched the two films, and PET-MAD relaxed them, and then, with every mass set to 25 u, melted the middle of the stack at 5000 K, held it at 3200 K for 4.5 ps, cooled it to 1400 K in 9 ps and then to 100 K, and relaxed it. r²SCAN in our DFT code at 500 eV (PAW, Γ point, dipole correction) then relaxed it for up to 12 steps, towards 0.12 eV/Å. Atoms tagged 0 stayed where the potentials put them, and those tagged 2 moved as one body. The undoped stacks' and crystalline oxides' values were calculated beforehand in our DFT code, with the same PAW files. A threshold shift is the vacuum step of a blank, which is the same stack with a layer of HfO₂, less this stack's. The learned potential is poor for open 4f shells, so it melted Y in place of Dy, and only the DFT relaxation tells the two apart. There Dy is trivalent, with its 4f electrons held in the core, so their levels are left out of the gap.", "check_against_measurements": "This method missed its check: for six elements, differences between mean shifts were 0.32 V off, where 0.25 was allowed and predicting no change gives 0.44. That supports a large change's direction, and not its size. The other quantities are unchecked. Measured with Dy alone, in other stacks: about −0.25 V from a 1 nm cap, of which an unknown share reached the interface (Van Elshocht et al., Journal of Vacuum Science and Technology B 27, 209, 2009). Measured with Sc alone, in other stacks: −0.05 V for a whole film of its oxide, with fixed charge taken out (Adachi et al., ECS Transactions 11(4), 157, 2007).", "limits": "There is no silicon channel, gate metal or fixed charge, and the layer was put at the interface by hand. The potentials have no explicit long-range electrostatics. PET-MAD's energies favour large dipoles more than r²SCAN's do, so it probably exaggerates differences between layers. The slab's free faces can set its gap. The melt's height is fixed by an assumed volume for each oxide, which the added thickness mostly repeats.", "note": "This is one small glass. Its step scatters from glass to glass by 0.6 to 1.2 V, depending on the layer, so only the mean of many is a prediction. A state's shares are as our DFT code divides it among the atoms, and another division would give other shares.", "caution": "Some of these results are doubtful; see the notes after them.", "zero_of_the_shifts": "The blank only adds HfO₂ to HfO₂, which should shift nothing, yet its vacuum step lies 0.26 ± 0.05 V from that of the stack with no layer, for an unknown cause. So the zero of these shifts is unsure by about that much, and those from the blank were mostly more negative than the measured ones.", "threshold_shift_of_all_cells_V": {"mean": -0.432, "standard_error": 0.078, "cells": 127, "mean_from_the_stack_with_no_layer": -0.169}, "r2SCAN": {"vacuum_step_hafnia_less_silica_eV": -1.771, "slab_gap_eV": 4.143, "highest_filled_state_shares": {"Si": 0.0, "O": 0.93, "Hf": 0.03, "Sc": 0.01, "Dy": 0.02}, "lowest_empty_state_shares": {"Si": 0.0, "O": 0.4, "Hf": 0.6, "Sc": 0.0, "Dy": 0.0}, "threshold_shift_V": -0.008, "largest_force_left_eV_per_angstrom": 0.092, "dopants": {"Dy": {"effective_coordination_number": 5.37, "oxygen_bond_angstrom": 2.268, "share_of_its_oxygens_on_Si": 0.55, "share_of_its_oxygens_on_Hf": 0.36}, "Sc": {"effective_coordination_number": 5.64, "oxygen_bond_angstrom": 2.106, "share_of_its_oxygens_on_Si": 0.58, "share_of_its_oxygens_on_Hf": 0.33}}, "Si_O_Si_bridges": 41, "oxygens_on_one_Si": 14, "O_O_bonds": 0}, "structure_from_the_learned_potentials": {"cell_angstrom": [10.5, 10.5, 29.0], "elements": "Si O O Si O O O O O O O O O O Si O O O O Si O Si O Si O O O Si O O Si O Si Si O O O O O Si O O Si Si Si Si Si O O O O O O Si Si O O O Si Si Si Si O O O O O O Si Si O O O O O Hf O O Hf Hf O O O Hf Hf O Hf O Hf O O Hf O O O O O O O O O O Hf Hf O Hf O Hf Hf Hf O O Hf O O O O O O O O Hf O O O O O O Hf O O Hf O Hf Hf O Hf O Hf Hf Hf O O O O O Sc O O O Dy Dy Dy O Sc O O O O Dy O Dy Dy O", "tags": "01100000110010110111111101010010011001101110101111100110110000110000011012222112121222122211122222122121112111112111221112112121122211112221212211111111111111111111", "positions_angstrom": [[5.218, 5.362, 8.072], [0.826, 6.165, 11.852], [8.188, 3.789, 9.359], [4.324, 3.213, 6.184], [1.137, 1.319, 5.999], [6.629, 0.207, 6.202], [0.399, 10.289, 8.154], [4.559, 6.758, 7.514], [0.445, 4.218, 9.612], [4.319, 2.298, 12.259], [2.836, 3.386, 5.542], [2.194, 7.564, 6.729], [0.716, 8.097, 10.073], [7.838, 1.337, 8.319], [1.504, 2.977, 9.478], [9.325, 6.106, 10.118], [4.456, 1.588, 6.312], [9.008, 9.349, 9.757], [5.962, 7.202, 11.94], [9.966, 1.621, 11.38], [5.326, 5.564, 9.72], [4.292, 9.958, 9.494], [2.579, 2.802, 15.011], [7.176, 3.266, 14.978], [0.028, 6.51, 5.581], [9.928, 0.053, 11.926], [10.154, 7.907, 7.734], [10.322, 7.044, 10.986], [5.563, 3.87, 5.308], [4.366, 4.037, 7.606], [4.263, 2.184, 10.67], [4.326, 9.26, 6.361], [7.028, 4.199, 6.009], [9.476, 4.783, 9.177], [9.409, 7.966, 11.966], [3.38, 8.829, 8.726], [7.637, 2.713, 6.218], [5.136, 9.19, 10.621], [7.962, 1.853, 14.702], [1.472, 2.885, 6.278], [3.432, 6.429, 11.416], [7.384, 9.57, 11.896], [5.918, 8.866, 11.983], [0.607, 7.782, 6.411], [2.278, 6.208, 12.555], [0.201, 0.11, 6.532], [8.908, 9.408, 11.391], [5.26, 4.915, 12.473], [3.01, 3.164, 10.126], [7.593, 4.728, 14.343], [1.161, 0.535, 15.433], [1.792, 2.91, 7.87], [9.182, 0.542, 6.221], [4.997, 5.964, 11.282], [7.486, 2.311, 9.618], [9.522, 5.233, 7.631], [5.853, 2.384, 10.01], [3.628, 0.72, 10.233], [10.381, 8.952, 8.967], [7.81, 1.194, 6.717], [5.103, 0.162, 6.754], [3.623, 8.076, 7.3], [0.634, 1.784, 10.214], [8.417, 1.739, 10.82], [5.194, 0.178, 8.361], [0.514, 9.245, 5.697], [6.644, 5.122, 7.304], [0.252, 3.848, 5.805], [9.777, 5.136, 6.043], [2.464, 1.437, 15.882], [2.316, 4.777, 13.331], [8.309, 4.967, 5.322], [7.498, 3.71, 16.508], [5.582, 8.333, 21.868], [5.584, 5.614, 21.683], [2.086, 6.868, 23.265], [2.085, 5.615, 21.683], [7.295, 1.678, 19.898], [9.073, 5.963, 19.53], [5.58, 1.613, 23.257], [9.285, 9.716, 17.853], [3.831, 0.32, 23.621], [3.858, 9.692, 19.973], [7.332, 9.451, 22.154], [0.333, 4.206, 22.171], [2.08, 3.088, 21.875], [3.751, 8.433, 18.12], [7.329, 2.76, 23.691], [9.079, 1.613, 23.259], [9.082, 3.091, 21.878], [2.479, 1.792, 17.509], [3.9, 3.113, 18.434], [7.419, 9.698, 19.941], [7.331, 8.015, 23.687], [2.076, 0.364, 21.67], [9.086, 5.619, 21.69], [9.079, 0.366, 21.67], [2.084, 8.335, 21.867], [0.314, 7.003, 19.706], [0.33, 2.76, 23.692], [5.581, 0.362, 21.669], [5.507, 4.406, 18.191], [3.832, 4.203, 22.164], [2.096, 0.498, 19.554], [0.358, 4.477, 19.99], [5.643, 5.776, 19.632], [3.834, 8.017, 23.686], [2.028, 5.727, 19.553], [7.248, 3.115, 18.441], [0.276, 3.227, 18.111], [7.22, 7.044, 16.035], [3.743, 4.432, 20.051], [5.583, 6.867, 23.266], [3.73, 8.012, 16.165], [9.227, 7.114, 17.691], [7.433, 9.943, 16.011], [7.329, 0.318, 23.626], [3.836, 5.572, 23.638], [3.776, 1.71, 19.809], [2.108, 9.639, 18.052], [5.632, 9.287, 18.049], [3.833, 9.451, 22.15], [7.383, 4.481, 20.042], [2.109, 4.313, 17.997], [7.333, 5.572, 23.644], [4.034, 6.931, 19.441], [9.083, 8.338, 21.876], [0.329, 9.729, 19.996], [9.058, 0.472, 19.558], [5.583, 3.087, 21.872], [0.34, 5.572, 23.647], [2.079, 1.613, 23.258], [9.154, 4.54, 18.096], [5.667, 0.382, 19.523], [7.503, 8.476, 17.426], [0.094, 5.395, 15.454], [0.334, 9.453, 22.152], [0.328, 0.318, 23.627], [9.085, 6.87, 23.272], [0.413, 8.33, 18.037], [7.332, 4.205, 22.169], [7.184, 6.943, 19.143], [3.83, 2.761, 23.687], [0.337, 8.016, 23.686], [5.646, 2.747, 14.758], [4.302, 5.334, 15.101], [8.753, 5.537, 16.201], [0.015, 2.735, 16.217], [2.361, 7.337, 13.713], [0.465, 1.719, 19.43], [2.361, 9.19, 14.907], [9.373, 0.786, 16.05], [5.895, 0.455, 14.827], [5.324, 9.295, 13.418], [4.096, 3.671, 13.734], [10.271, 2.587, 12.599], [2.077, 6.974, 17.938], [8.887, 1.844, 17.988], [3.736, 0.454, 15.515], [5.958, 6.314, 14.3], [0.833, 8.243, 16.071], [0.587, 3.608, 14.245], [2.305, 6.176, 15.787], [5.591, 1.85, 18.001]]}, "structure_after_r2SCAN": {"cell_angstrom": [10.5, 10.5, 29.0], "elements": "Si O O Si O O O O O O O O O O Si O O O O Si O Si O Si O O O Si O O Si O Si Si O O O O O Si O O Si Si Si Si Si O O O O O O Si Si O O O Si Si Si Si O O O O O O Si Si O O O O O Hf O O Hf Hf O O O Hf Hf O Hf O Hf O O Hf O O O O O O O O O O Hf Hf O Hf O Hf Hf Hf O O Hf O O O O O O O O Hf O O O O O O Hf O O Hf O Hf Hf O Hf O Hf Hf Hf O O O O O Sc O O O Dy Dy Dy O Sc O O O O Dy O Dy Dy O", "tags": "01100000110010110111111101010010011001101110101111100110110000110000011012222112121222122211122222122121112111112111221112112121122211112221212211111111111111111111", "positions_angstrom": [[5.218, 5.362, 8.072], [1.018, 6.154, 11.776], [8.217, 3.785, 9.373], [4.324, 3.213, 6.184], [1.137, 1.319, 5.999], [6.629, 0.207, 6.202], [0.399, 10.289, 8.154], [4.559, 6.758, 7.514], [0.458, 4.191, 9.619], [4.466, 2.158, 12.151], [2.836, 3.386, 5.542], [2.194, 7.564, 6.729], [0.764, 8.117, 10.051], [7.838, 1.337, 8.319], [1.494, 2.938, 9.463], [9.404, 6.103, 10.135], [4.456, 1.588, 6.312], [9.016, 9.31, 9.788], [6.048, 7.206, 11.888], [9.949, 1.596, 11.3], [5.573, 5.539, 9.648], [4.308, 9.936, 9.473], [3.009, 2.649, 14.725], [7.648, 3.122, 14.572], [0.028, 6.51, 5.581], [9.949, 0.054, 11.921], [10.154, 7.907, 7.734], [10.441, 7.023, 10.978], [5.563, 3.87, 5.308], [4.366, 4.037, 7.606], [4.286, 2.131, 10.581], [4.326, 9.26, 6.361], [7.028, 4.199, 6.009], [9.5, 4.78, 9.18], [9.54, 7.937, 11.989], [3.38, 8.829, 8.726], [7.637, 2.713, 6.218], [5.243, 9.199, 10.55], [8.368, 1.665, 14.311], [1.472, 2.885, 6.278], [3.608, 6.282, 11.074], [7.46, 9.51, 11.983], [5.966, 8.854, 11.928], [0.607, 7.782, 6.411], [2.552, 6.098, 12.291], [0.201, 0.11, 6.532], [8.974, 9.359, 11.423], [5.508, 4.877, 12.333], [2.996, 3.107, 10.129], [7.914, 4.635, 13.993], [1.703, 0.284, 14.995], [1.792, 2.91, 7.87], [9.182, 0.542, 6.221], [5.196, 5.927, 11.174], [7.486, 2.318, 9.595], [9.522, 5.233, 7.631], [5.847, 2.39, 9.907], [3.599, 0.672, 10.202], [10.381, 8.952, 8.967], [7.81, 1.194, 6.717], [5.103, 0.162, 6.754], [3.623, 8.076, 7.3], [0.602, 1.717, 10.116], [8.382, 1.701, 10.806], [5.194, 0.178, 8.361], [0.514, 9.245, 5.697], [6.644, 5.122, 7.304], [0.252, 3.848, 5.805], [9.777, 5.136, 6.043], [2.896, 1.261, 15.535], [2.699, 4.681, 13.067], [8.309, 4.967, 5.322], [8.156, 3.492, 16.076], [6.256, 8.01, 21.363], [6.257, 5.291, 21.178], [2.759, 6.545, 22.76], [2.758, 5.292, 21.178], [7.926, 1.374, 19.414], [9.719, 5.7, 19.06], [6.254, 1.29, 22.752], [9.982, 9.53, 17.339], [4.504, -0.003, 23.116], [4.494, 9.407, 19.502], [8.005, 9.128, 21.649], [1.006, 3.883, 21.666], [2.753, 2.765, 21.37], [4.394, 8.163, 17.679], [8.002, 2.437, 23.186], [9.753, 1.29, 22.754], [9.755, 2.768, 21.373], [2.854, 1.61, 17.171], [4.53, 2.884, 17.894], [8.104, 9.38, 19.368], [8.005, 7.692, 23.182], [2.749, 0.042, 21.165], [9.76, 5.296, 21.184], [9.752, 0.043, 21.165], [2.758, 8.012, 21.362], [0.968, 6.702, 19.241], [1.003, 2.437, 23.188], [6.254, 0.039, 21.164], [6.16, 4.123, 17.698], [4.505, 3.88, 21.659], [2.733, 0.244, 19.057], [1.036, 4.168, 19.514], [6.306, 5.484, 19.143], [4.507, 7.694, 23.181], [2.682, 5.457, 19.072], [7.897, 2.834, 17.968], [0.917, 2.936, 17.685], [7.697, 6.853, 15.777], [4.4, 4.107, 19.539], [6.256, 6.544, 22.761], [4.479, 7.754, 15.722], [9.842, 6.927, 17.271], [8.02, 9.74, 15.634], [8.002, -0.005, 23.121], [4.509, 5.248, 23.133], [4.456, 1.421, 19.233], [2.794, 9.418, 17.548], [6.242, 9.076, 17.59], [4.506, 9.128, 21.645], [8.036, 4.178, 19.558], [2.735, 4.118, 17.495], [8.007, 5.249, 23.139], [4.704, 6.633, 18.973], [9.757, 8.015, 21.371], [1.004, 9.418, 19.486], [9.729, 0.212, 19.063], [6.256, 2.764, 21.367], [1.014, 5.249, 23.142], [2.752, 1.29, 22.753], [9.814, 4.312, 17.636], [6.291, 0.13, 19.011], [8.149, 8.314, 17.083], [0.546, 5.228, 15.055], [1.007, 9.13, 21.647], [1.001, -0.005, 23.122], [9.759, 6.547, 22.767], [1.051, 8.103, 17.595], [8.005, 3.882, 21.664], [7.834, 6.664, 18.743], [4.503, 2.438, 23.182], [1.01, 7.693, 23.18], [6.1, 2.615, 14.488], [4.695, 5.066, 14.998], [9.23, 5.36, 15.794], [0.567, 2.496, 15.786], [2.887, 7.201, 13.407], [1.055, 1.436, 19.057], [3.13, 9.045, 14.534], [9.923, 0.577, 15.532], [6.388, 0.362, 14.663], [5.304, 9.325, 13.312], [4.496, 3.548, 13.571], [10.322, 2.631, 12.43], [2.732, 6.782, 17.535], [9.54, 1.606, 17.536], [4.259, 0.385, 15.328], [6.226, 6.228, 14.218], [1.532, 7.993, 15.665], [1.041, 3.469, 13.894], [2.706, 6.006, 15.416], [6.256, 1.569, 17.449]]}, "notes_on_the_results": {"known_limit": "Where our DFT code holds a lanthanide's 4f shell in the core, it uses pslibrary's PAW files with an added f projector. That projector was set by agreement with VASP, so a repeat in VASP isn't wholly independent. "}, "run_times": ["melt and quench of 2 cells with the learned potential PET-MAD, 64 runs (164 atoms): 2,870 to 5,125 s each on 4 vCPUs (AMD EPYC).", "r²SCAN relaxation in our DFT code, 128 runs (164 atoms): 122 to 1,159 s each on 16 vCPUs (AMD EPYC, Intel Xeon).", "HSE06 single point in our DFT code, 4 runs (164 atoms): 461 to 818 s each on 16 vCPUs (AMD EPYC, Intel Xeon)."]}